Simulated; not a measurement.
{"subject": "Diffusion of F along the coincidence interface of Mo(110) with N-terminated TiN(111)", "series": ["Solutes and the host's own atoms diffusing along the coincidence interface of Mo(110) with N-terminated TiN(111), in which the moving element changes", "Diffusion of F along interfaces of Mo (bcc), in which the liner or cap changes"], "method": "Plane-wave PAW r²SCAN in our DFT code, at a cutoff of 570 eV, with no spin–orbit coupling, zero-point energy, tunnelling or entropy. The periodic cell has 174 sites and one defect, 7.7 Å from its images. Its size is fixed, as are the atoms at its second interface, 12.5 Å away through the Mo and 8.9 Å on the other side. The perfect crystal's cell has 128 sites, and meshes that are about as dense. A learned potential proposed the defect's forms and the hops between them, some of several atoms at once, from 4.5 Å into the Mo, where heights are negative, to 1.0 Å beyond the interface. The guest wasn't tried on the sites of the TiN or inside that, where it may lie lower. An optimiser of ours then relaxed on r²SCAN's forces the forms that might be lowest, and the forms and saddles of the lowest routes, aiming at 0.03 eV/Å, on 4 k-points and with a Gaussian smearing of 0.25 eV. Those runs had no spin. Hops in which atoms pass from site to site in a ring round the cell were left out. Each relaxed hop was traced from end to end, in steps that move no atom by more than about 1 Å, so a short one may have no points but its ends and its top. No frequencies were calculated. Each energy is a single point on 27 k-points, with a search for lower electronic states, extrapolated from a smearing of 0.15 eV. There the program solves a few k-points and interpolates to the rest, and the search's trials take a coarser mesh. The other methods are such single points on r²SCAN's deciding structures, on 27 k-points, scaled to their own volume of Mo: PBEsol (510 eV, lengths × 0.9932) and RPBE (510 eV, lengths × 1.008). Lengths, charges and moments are r²SCAN's. A route is a chain of hops that carries F on without end, at least partly along the named direction, and its migration barrier is its highest point over that defect's lowest form. A guest and its vacancy or extra atom travel together, within about half the cell's width, so routes on which they part are left out. Each activation energy counts from the lowest state in its own cell, so where the interface binds the mover it can have a higher one than the crystal and still carry more. An activation energy adds the cost of forming that defect from the lowest state of F in the same cell, with the host's atoms taken from or given to the perfect crystal.", "known_errors": "In random cases without a gap, a second search, twice as hard and on another potential, changed the easiest direction's value by 0.03 eV on average (2% of the mean value), and by over 0.1 eV in 4 of 32, and the other direction's by 0.02 eV on average (1% of the mean value), and by over 0.1 eV in 3 of 32. In tests, mostly of metals' grain boundaries, a new search in a cell of about twice the area changed the easiest direction's value by 0.15 eV on average (8% of the mean value), and by over 0.1 eV in 7 of 12, and the other direction's by 0.13 eV on average (6% of the mean value), and by over 0.1 eV in 3 of 11. One ordered boundary or interface at 0 K isn't a real one, which is more disordered and has many routes.", "lab_check": "This sort missed its lab check, of activation energies along wires' interfaces. Differences between liners or caps were off by 0.39 eV, or 128% of their measured size. Real liners and caps are often amorphous, and ours are crystals.", "clean_interface": {"method": "r²SCAN", "surface_cells_of_wire_and_partner": [14, 13], "angle_between_their_shortest_lattice_vectors_deg": 0.8, "wire_strain_percent": 0, "partner_principal_strains_percent": [0.2, -2.7], "wire_thickness_A": 12.5, "partner_thickness_A": 8.9, "wire_atoms_in_a_full_layer": 14, "wire_atoms_added_at_the_interface": -1, "wires_outer_layers": [{"atoms": 13, "spacing_from_the_partners_first_layer_A": 1.27}], "pairs_across_the_interface": {"Mo-N": {"shortest_A": 2.07, "within_2.7_A": {"pairs_per_nm2": 39.7, "mean_A": 2.13}}, "Mo-Ti": {"shortest_A": 2.92, "within_3.77_A": {"pairs_per_nm2": 39.7, "mean_A": 3.05}}}, "work_of_parting_one_layer_within_the_wire_J_m2": 5.84, "found_by": "learned potentials' searches over translations and the number of the wire's atoms, with the lowest forms relaxed in r²SCAN. The orientation and termination were chosen, and the interface was kept sharp."}, "doubts": ["Some of these results are doubtful; see the notes after them."], "in_the_perfect_crystal": [{"defect": "F on a site", "searched": {"PET-MAD": {"starts": 5, "forms": 1}, "r²SCAN": {"forms": 1}}, "forms": [{"form": "A", "F": {"neighbours_A": {"Mo": [2.16, 2.32, 2.32, 2.33, 2.33]}, "next_atom_beyond_those_A": 3.35, "Voronoi_volume_A3": 14.7, "from_the_nearest_Mo_site_A": 1.08, "Bader_charge_e": -0.79}, "over_the_lowest_form_eV": {"r²SCAN": 0.0}}], "lowest_form_over_the_lowest_state_of_F_here_eV": {"r²SCAN": 0.0, "PBEsol": 0.0, "RPBE": 0.0}}, {"defect": "F in place of Mo, with one Mo vacancy", "not_calculated": "The learned potential put this defect's forms, and any routes that it found, over 1 eV above another's."}, {"defect": "F as an interstitial", "searched": {"PET-MAD": {"starts": 18, "forms": 1, "paths": 12}, "r²SCAN": {"forms": 1, "paths": 4}}, "forms": [{"form": "A", "F": {"neighbours_A": {"Mo": [2.03, 2.03, 2.03, 2.04]}, "next_atom_beyond_those_A": 2.9, "Voronoi_volume_A3": 11.0, "Bader_charge_e": -0.82}, "over_the_lowest_form_eV": {"r²SCAN": 0.0}}], "lowest_form_over_the_lowest_state_of_F_here_eV": {"r²SCAN": 0.35, "PBEsol": 0.41, "RPBE": 0.51}, "main_hops": [{"hop": 1, "between_forms": ["A", "A"], "atoms_that_move_A": [["F", 1.58]], "F_at_the_top": {"neighbours_A": {"Mo": [1.99, 1.99, 2.07, 2.35, 2.36]}, "next_atom_beyond_those_A": 2.78, "Voronoi_volume_A3": 11.0, "Bader_charge_e": -0.83}, "top_over_its_two_ends_eV": {"r²SCAN": [0.22, 0.22]}, "top_over_the_lowest_form_eV": {"r²SCAN": 0.22}}], "lowest_route_in_any_direction": {"hops_in_a_repeat": 2, "repeat_A": 3.15, "highest_hop": 1, "migration_barrier_eV": {"r²SCAN": 0.22, "PBEsol": 0.24, "RPBE": 0.21}}}], "at_the_interface": [{"defect": "F on a site", "searched": {"PET-MAD": {"starts": 43, "forms": 27}, "r²SCAN": {"forms": 4}}, "forms": [{"form": "A", "F": {"height_A": -1.34, "neighbours_A": {"Mo": [2.07, 2.09]}, "next_atom_beyond_those_A": 2.62, "Voronoi_volume_A3": 14.1, "from_the_nearest_Mo_site_A": 0.72, "Bader_charge_e": -0.75}, "over_the_lowest_form_eV": {"r²SCAN": 0.0}}, {"form": "B", "F": {"height_A": -1.35, "neighbours_A": {"Mo": [2.06, 2.1]}, "next_atom_beyond_those_A": 2.58, "Voronoi_volume_A3": 14.0, "from_the_nearest_Mo_site_A": 0.76, "Bader_charge_e": -0.75}, "over_the_lowest_form_eV": {"r²SCAN": 0.05}}, {"form": "C", "F": {"height_A": -1.34, "neighbours_A": {"Mo": [2.07, 2.09]}, "next_atom_beyond_those_A": 2.66, "Voronoi_volume_A3": 14.1, "from_the_nearest_Mo_site_A": 0.73, "Bader_charge_e": -0.75}, "over_the_lowest_form_eV": {"r²SCAN": 0.06}}], "lowest_form_over_the_lowest_state_of_F_here_eV": {"r²SCAN": 0.0, "PBEsol": 0.0, "RPBE": 0.0}}, {"defect": "F in place of Mo, with one Mo vacancy", "not_calculated": "The learned potential put this defect's forms, and any routes that it found, over 1 eV above another's."}, {"defect": "F as an interstitial", "searched": {"PET-MAD": {"starts": 224, "forms": 84, "paths": 363}, "r²SCAN": {"forms": 13, "paths": 16, "further_tops_looked_at": 13}}, "forms": [{"form": "A", "F": {"height_A": -1.25, "neighbours_A": {"Mo": [2.05, 2.08, 2.1, 2.11], "N": [2.44, 2.53, 2.6]}, "next_atom_beyond_those_A": 3.05, "Voronoi_volume_A3": 11.3, "Bader_charge_e": -0.81}, "over_the_lowest_form_eV": {"r²SCAN": 0.0}}, {"form": "B", "F": {"height_A": -1.25, "neighbours_A": {"Mo": [2.06, 2.08, 2.1, 2.11]}, "next_atom_beyond_those_A": 2.46, "Voronoi_volume_A3": 11.2, "Bader_charge_e": -0.81}, "over_the_lowest_form_eV": {"r²SCAN": 0.03}}, {"form": "C", "F": {"height_A": -1.25, "neighbours_A": {"Mo": [2.05, 2.08, 2.1, 2.11], "N": [2.45, 2.55, 2.58]}, "next_atom_beyond_those_A": 3.0, "Voronoi_volume_A3": 11.4, "Bader_charge_e": -0.81}, "over_the_lowest_form_eV": {"r²SCAN": 0.05}}, {"form": "D", "F": {"height_A": -1.3, "neighbours_A": {"Mo": [2.08, 2.08, 2.1, 2.14]}, "next_atom_beyond_those_A": 2.51, "Voronoi_volume_A3": 11.0, "Bader_charge_e": -0.81}, "over_the_lowest_form_eV": {"r²SCAN": 0.12}}, {"form": "E", "F": {"height_A": -1.25, "neighbours_A": {"Mo": [2.04, 2.08, 2.09, 2.11]}, "next_atom_beyond_those_A": 2.46, "Voronoi_volume_A3": 11.4, "Bader_charge_e": -0.81}, "over_the_lowest_form_eV": {"r²SCAN": 0.2}}, {"form": "F", "F": {"height_A": -1.78, "neighbours_A": {"Mo": [2.09, 2.09, 2.17, 2.2]}, "next_atom_beyond_those_A": 2.48, "Voronoi_volume_A3": 11.4, "Bader_charge_e": -0.83}, "over_the_lowest_form_eV": {"r²SCAN": 0.91}}, {"form": "G", "F": {"height_A": -1.25, "neighbours_A": {"Mo": [2.04, 2.1, 2.12, 2.16], "N": [2.21]}, "next_atom_beyond_those_A": 3.16, "Voronoi_volume_A3": 12.0, "Bader_charge_e": -0.8}, "over_the_lowest_form_eV": {"r²SCAN": 1.32}}, {"form": "H", "F": {"height_A": -1.43, "neighbours_A": {"Mo": [1.99, 2.09, 2.1, 2.1], "N": [2.24]}, "next_atom_beyond_those_A": 2.92, "Voronoi_volume_A3": 11.6, "Bader_charge_e": -0.8}, "over_the_lowest_form_eV": {"r²SCAN": 1.47}}], "lowest_form_over_the_lowest_state_of_F_here_eV": {"r²SCAN": 0.53, "PBEsol": 0.46, "RPBE": 0.83}, "main_hops": [{"hop": 1, "between_forms": ["G", "H"], "atoms_that_move_A": [["Mo", 0.54]], "Mo_at_the_top": {"height_A": -0.61, "neighbours_A": {"N": [2.07, 2.08, 2.33], "F": [2.1]}, "next_atom_beyond_those_A": 2.76, "Voronoi_volume_A3": 12.3, "Bader_charge_e": 0.96}, "top": "Its higher end, as no barrier was found between the two.", "top_over_its_two_ends_eV": {"r²SCAN": [0.15, 0.0]}, "top_over_the_lowest_form_eV": {"r²SCAN": 1.47}}, {"hop": 2, "between_forms": ["D", "H"], "atoms_that_move_A": [["F", 1.75]], "F_at_the_top": {"height_A": -1.43, "neighbours_A": {"Mo": [1.99, 2.09, 2.1, 2.1], "N": [2.24]}, "next_atom_beyond_those_A": 2.92, "Voronoi_volume_A3": 11.6, "Bader_charge_e": -0.8}, "top": "Its higher end, as no barrier was found between the two.", "top_over_its_two_ends_eV": {"r²SCAN": [1.35, 0.0]}, "top_over_the_lowest_form_eV": {"r²SCAN": 1.47}}, {"hop": 3, "between_forms": ["E", "F"], "atoms_that_move_A": [["F", 2.41]], "F_at_the_top": {"height_A": -1.66, "neighbours_A": {"Mo": [1.99, 2.05, 2.14, 2.21], "N": [2.39]}, "next_atom_beyond_those_A": 2.83, "Voronoi_volume_A3": 11.2, "Bader_charge_e": -0.83}, "top_over_its_two_ends_eV": {"r²SCAN": [1.3, 0.59]}, "top_over_the_lowest_form_eV": {"r²SCAN": 1.51}}, {"hop": 4, "between_forms": ["E", "B"], "atoms_that_move_A": [["F", 2.94]], "F_at_the_top": {"height_A": -1.64, "neighbours_A": {"Mo": [2.0, 2.07, 2.08, 2.3], "N": [2.41]}, "next_atom_beyond_those_A": 2.82, "Voronoi_volume_A3": 11.8, "Bader_charge_e": -0.83}, "top_over_its_two_ends_eV": {"r²SCAN": [1.33, 1.5]}, "top_over_the_lowest_form_eV": {"r²SCAN": 1.54}}], "lowest_route_along_[-111]": {"hops_in_a_repeat": 9, "repeat_A": {"[-111]": 7.28, "[1-12]": 2.57}, "highest_hop": 4, "migration_barrier_eV": {"r²SCAN": 1.54, "PBEsol": 1.43, "RPBE": 1.33}}, "lowest_route_along_[1-12]": {"hops_in_a_repeat": 9, "repeat_A": {"[-111]": 7.28, "[1-12]": 2.57}, "highest_hop": 4, "migration_barrier_eV": {"r²SCAN": 1.54, "PBEsol": 1.43, "RPBE": 1.33}}}], "result": {"in the perfect crystal": {"carried_in_r²SCAN_by": "F as an interstitial", "activation_energy_eV": {"r²SCAN": 0.57, "PBEsol": 0.65, "RPBE": 0.71}}, "along [-111]": {"carried_in_r²SCAN_by": "F as an interstitial", "activation_energy_eV": {"r²SCAN": 2.06, "PBEsol": 1.9, "RPBE": 2.16}}, "along [1-12]": {"carried_in_r²SCAN_by": "F as an interstitial", "activation_energy_eV": {"r²SCAN": 2.06, "PBEsol": 1.9, "RPBE": 2.16}}, "segregation_energy_eV_negative_if_bound": {"r²SCAN": -2.43, "PBEsol": -2.02, "RPBE": -2.31}, "easiest_top_over_the_lowest_state_in_the_perfect_crystal_eV": {"r²SCAN": -0.37, "PBEsol": -0.13, "RPBE": -0.15}, "easiest_direction_less_the_perfect_crystal_eV": {"r²SCAN": 1.5, "PBEsol": 1.24, "RPBE": 1.45}, "agreement": "The methods agree on the sign. In r²SCAN, PBEsol and RPBE the activation energy is higher along the interface. They span 0.26 eV, or 17% of the largest.", "with_the_segregation_energy_counted": {"about": "That difference plus the segregation energy is the change in the activation energy of the flux of F, while it's dilute and in equilibrium with the perfect crystal. A strongly bound one soon fills its sites, and then gains less.", "easiest_direction_less_the_perfect_crystal_eV": {"r²SCAN": -0.93, "PBEsol": -0.78, "RPBE": -0.86}, "agreement": "The methods agree on the sign. In r²SCAN, PBEsol and RPBE that flux has a lower activation energy along the interface. They span 0.15 eV, or 16% of the largest."}, "second_code": "On the same structures and the relaxations' k-points, r²SCAN gives the easiest route a migration barrier of 1.56 eV in our DFT code and 1.56 eV in VASP, 0% apart.", "log10_rates": {"about": "The common logarithm of (kT/h) exp(−E/kT), per second, with that activation energy as E. The prefactor is assumed, and entropies and correlation are left out, so it may be off by a few powers of ten.", "at_100_C": {"easiest direction": {"r²SCAN": -14.9, "PBEsol": -12.8, "RPBE": -16.3, "spread": 3.5}, "perfect crystal": {"r²SCAN": 5.2, "PBEsol": 4.1, "RPBE": 3.3, "spread": 1.9}}, "at_400_C": {"easiest direction": {"r²SCAN": -2.3, "PBEsol": -1.1, "RPBE": -3.0, "spread": 1.9}, "perfect crystal": {"r²SCAN": 8.9, "PBEsol": 8.3, "RPBE": 7.8, "spread": 1.1}}}}, "structures": {"of": "F as an interstitial, at the interface, relaxed in r²SCAN", "cell_A": [[7.2762, 2.5725, 0.0], [-1.819, 12.8626, 0.0], [-0.2757, -3.5504, 21.373]], "interface_at_z_A": 10.69, "symbols": "Mo Mo Mo Mo Mo Mo Mo Mo Mo Mo Mo Mo Mo Mo Ti Ti Ti Ti Ti Ti Ti Ti Ti Ti Ti Ti Ti N N N N N N N N N N N N N Mo Mo Mo Mo Mo Mo Mo Mo Mo Mo Mo Mo Mo Mo Mo Mo Mo Mo Mo Mo Mo Mo Mo Mo Mo Mo Mo Mo Mo Mo Mo Mo Mo Mo Mo Mo Mo Mo Mo Mo Mo Mo Mo Mo Mo Mo Mo Mo Mo Mo Mo Mo Mo Mo Mo Mo Mo Mo Mo Mo Mo Mo Mo Mo Mo Mo Mo Mo Mo N N N N N N N N N N N N N Ti Ti Ti Ti Ti Ti Ti Ti Ti Ti Ti Ti Ti N N N N N N N N N N N N N Ti Ti Ti Ti Ti Ti Ti Ti Ti Ti Ti Ti Ti N N N N N N N N N N N N N F", "lowest_form_A": [[0.17, -1.53, 20.12], [2.06, 1.15, 20.24], [1.33, 3.85, 20.05], [0.17, 6.25, 20.3], [-0.51, 8.81, 20.2], [4.74, 1.13, 20.18], [4.04, 3.88, 20.07], [2.88, 6.5, 20.07], [2.16, 9.01, 20.38], [2.93, -1.48, 20.13], [-0.61, 1.15, 20.23], [5.77, 6.43, 20.09], [4.79, 8.9, 20.29], [3.94, 11.4, 20.16], [2.83, 3.33, 17.45], [4.36, 0.82, 17.39], [-0.11, 3.31, 17.48], [1.45, 0.79, 17.41], [2.94, -1.74, 17.41], [2.66, 8.5, 17.61], [5.78, 3.34, 17.44], [0.02, -1.74, 17.38], [-0.28, 8.52, 17.5], [1.27, 5.95, 17.57], [4.05, 11.1, 17.44], [5.62, 8.5, 17.55], [4.22, 5.9, 17.51], [1.36, 2.38, 18.62], [2.94, -0.0, 18.64], [5.66, 4.89, 18.73], [-0.02, -0.08, 18.58], [1.49, -2.5, 18.74], [1.12, 7.73, 18.94], [4.29, 2.44, 18.58], [5.9, 0.07, 18.74], [5.4, 10.4, 18.83], [-0.1, 4.89, 18.77], [2.53, 10.4, 18.79], [4.31, 7.5, 18.8], [2.76, 4.92, 18.72], [6.9, 3.44, 1.03], [1.46, 3.44, 1.0], [0.53, 6.05, 1.0], [-0.37, 8.59, 1.09], [-1.28, 11.18, 1.11], [4.18, 3.44, 1.02], [3.25, 6.05, 0.96], [2.37, 8.61, 1.01], [1.45, 11.16, 1.11], [2.35, 0.88, 1.07], [6.0, 6.03, 0.96], [5.08, 8.63, 1.01], [4.18, 11.15, 1.1], [3.28, 13.77, 1.14], [2.35, 12.44, 3.3], [5.97, 2.17, 3.28], [5.06, 4.75, 3.25], [4.19, 7.31, 3.25], [3.28, 9.87, 3.29], [-0.4, 12.44, 3.28], [0.51, 2.17, 3.26], [-0.37, 4.75, 3.24], [6.02, 9.87, 3.28], [5.09, 12.44, 3.32], [3.23, 2.17, 3.26], [2.35, 4.75, 3.24], [1.47, 7.31, 3.27], [0.54, 9.86, 3.31], [1.44, 11.14, 5.49], [3.27, 13.71, 5.47], [4.16, 3.46, 5.45], [3.26, 6.03, 5.5], [2.36, 8.58, 5.5], [-1.29, 11.15, 5.5], [6.89, 3.45, 5.47], [5.99, 6.03, 5.48], [5.09, 8.58, 5.49], [4.18, 11.14, 5.5], [2.34, 0.87, 5.46], [1.42, 3.47, 5.45], [0.55, 6.02, 5.49], [-0.37, 8.58, 5.51], [0.5, 9.85, 7.77], [2.34, 12.36, 7.68], [3.25, 2.13, 7.46], [2.39, 4.77, 7.74], [1.5, 7.32, 7.74], [5.05, 12.41, 7.77], [5.95, 2.12, 7.7], [5.1, 4.75, 7.73], [4.24, 7.33, 7.74], [3.29, 9.84, 7.74], [1.39, -0.45, 7.7], [0.46, 2.12, 7.68], [-0.32, 4.77, 7.69], [-1.24, 7.3, 7.74], [-0.21, 8.47, 10.03], [1.33, 11.11, 9.99], [1.35, 0.63, 10.16], [2.88, 3.64, 10.18], [1.16, 5.94, 10.05], [4.18, 10.98, 10.01], [4.75, 0.68, 10.04], [4.2, 5.93, 10.1], [2.68, 8.47, 10.06], [-1.59, 11.08, 10.06], [5.77, 3.33, 10.06], [-0.08, 3.29, 10.04], [5.6, 8.46, 10.04], [4.2, 12.71, 11.33], [5.61, 10.18, 11.34], [3.03, -0.05, 11.26], [2.7, 10.2, 11.33], [4.15, 7.65, 11.37], [5.72, 5.12, 11.34], [-0.18, 10.19, 11.32], [1.23, 7.63, 11.36], [2.7, 5.22, 11.39], [4.37, 2.49, 11.31], [-0.22, 5.06, 11.35], [1.4, 2.55, 11.31], [-0.05, -0.08, 11.37], [5.85, 1.67, 12.57], [-1.72, 9.34, 12.58], [2.89, 1.67, 12.5], [2.61, 11.92, 12.56], [4.15, 9.36, 12.61], [5.66, 6.81, 12.61], [1.53, -0.94, 12.53], [1.23, 9.35, 12.6], [2.73, 6.79, 12.65], [4.27, 4.24, 12.55], [-0.2, 6.78, 12.62], [1.32, 4.23, 12.6], [-0.06, 1.7, 12.57], [4.39, 0.78, 13.73], [4.11, 11.06, 13.8], [1.45, 0.79, 13.72], [1.17, 11.06, 13.77], [2.69, 8.5, 13.82], [4.21, 5.94, 13.81], [0.06, -1.8, 13.76], [-0.23, 8.49, 13.81], [1.27, 5.94, 13.83], [2.83, 3.37, 13.76], [5.62, 8.51, 13.83], [-0.12, 3.38, 13.8], [5.77, 3.37, 13.75], [4.32, 2.5, 14.99], [5.88, -0.09, 15.01], [1.38, 2.49, 14.99], [2.94, -0.08, 14.98], [2.65, 10.2, 15.05], [4.17, 7.65, 15.11], [0.01, -0.08, 14.98], [-0.29, 10.2, 15.03], [1.24, 7.64, 15.12], [2.76, 5.07, 15.04], [5.6, 10.2, 15.08], [-0.17, 5.06, 15.08], [5.71, 5.06, 15.01], [2.88, 1.64, 16.19], [4.41, -0.92, 16.22], [-0.07, 1.63, 16.21], [1.48, -0.92, 16.19], [1.2, 9.36, 16.31], [2.72, 6.78, 16.35], [5.82, 1.65, 16.18], [-1.74, 9.36, 16.25], [-0.21, 6.77, 16.34], [1.32, 4.21, 16.29], [4.12, 9.35, 16.34], [5.66, 6.77, 16.31], [4.27, 4.2, 16.24], [3.0, 1.7, 9.44]], "top_of_the_easiest_route_A": [[0.17, -1.53, 20.12], [2.06, 1.15, 20.24], [1.33, 3.85, 20.05], [0.17, 6.25, 20.3], [-0.51, 8.81, 20.2], [4.74, 1.13, 20.18], [4.04, 3.88, 20.07], [2.88, 6.5, 20.07], [2.16, 9.01, 20.38], [2.93, -1.48, 20.13], [-0.61, 1.15, 20.23], [5.77, 6.43, 20.09], [4.79, 8.9, 20.29], [3.94, 11.4, 20.16], [2.83, 3.33, 17.45], [4.36, 0.82, 17.39], [-0.11, 3.31, 17.48], [1.45, 0.79, 17.41], [2.94, -1.74, 17.41], [2.66, 8.5, 17.61], [5.78, 3.34, 17.44], [0.02, -1.74, 17.38], [-0.28, 8.52, 17.5], [1.27, 5.95, 17.57], [4.05, 11.1, 17.44], [5.62, 8.5, 17.55], [4.22, 5.9, 17.51], [1.36, 2.38, 18.62], [2.94, -0.0, 18.64], [5.66, 4.89, 18.73], [-0.02, -0.08, 18.58], [1.49, -2.5, 18.74], [1.12, 7.73, 18.94], [4.29, 2.44, 18.58], [5.9, 0.07, 18.74], [5.4, 10.4, 18.83], [-0.1, 4.89, 18.77], [2.53, 10.4, 18.79], [4.31, 7.5, 18.8], [2.76, 4.92, 18.72], [6.96, 3.44, 1.04], [1.51, 3.44, 1.0], [0.58, 6.05, 1.0], [-0.32, 8.59, 1.09], [-1.23, 11.18, 1.1], [4.23, 3.44, 1.03], [3.3, 6.05, 0.96], [2.43, 8.62, 1.01], [1.51, 11.16, 1.12], [2.39, 0.89, 1.07], [6.05, 6.03, 0.97], [5.14, 8.63, 1.0], [4.24, 11.16, 1.1], [3.33, 13.77, 1.14], [2.45, 12.46, 3.29], [6.08, 2.19, 3.29], [5.17, 4.76, 3.26], [4.29, 7.31, 3.25], [3.39, 9.87, 3.28], [-0.29, 12.46, 3.28], [0.61, 2.19, 3.27], [-0.26, 4.75, 3.25], [6.11, 9.87, 3.28], [5.18, 12.46, 3.31], [3.34, 2.2, 3.27], [2.45, 4.76, 3.24], [1.57, 7.31, 3.26], [0.64, 9.87, 3.29], [1.63, 11.13, 5.44], [3.41, 13.76, 5.49], [4.31, 3.49, 5.48], [3.4, 6.04, 5.49], [2.5, 8.58, 5.48], [-1.13, 11.18, 5.49], [7.04, 3.48, 5.49], [6.13, 6.04, 5.49], [5.22, 8.6, 5.49], [4.32, 11.16, 5.5], [2.51, 0.91, 5.45], [1.58, 3.49, 5.49], [0.67, 6.03, 5.49], [-0.23, 8.59, 5.49], [0.69, 9.82, 7.71], [2.53, 12.41, 7.7], [3.47, 2.21, 7.74], [2.59, 4.81, 7.72], [1.64, 7.31, 7.73], [5.23, 12.4, 7.72], [6.06, 2.12, 7.66], [5.33, 4.81, 7.72], [4.38, 7.34, 7.73], [3.42, 9.85, 7.76], [1.83, -0.42, 7.46], [0.76, 2.27, 7.72], [-0.16, 4.79, 7.72], [-1.12, 7.3, 7.76], [-0.2, 8.49, 10.0], [1.36, 10.97, 10.01], [1.43, 1.08, 10.19], [2.72, 3.4, 10.09], [1.18, 5.91, 10.06], [4.15, 11.06, 10.06], [4.27, 0.76, 10.06], [4.1, 5.92, 10.05], [2.65, 8.43, 10.02], [-1.87, 10.85, 10.25], [5.61, 3.4, 10.07], [-0.3, 3.39, 10.06], [5.54, 8.48, 10.04], [3.93, 12.78, 11.37], [5.59, 10.19, 11.34], [2.87, -0.13, 11.27], [2.68, 10.15, 11.35], [4.11, 7.63, 11.36], [5.59, 5.12, 11.36], [-0.23, 10.2, 11.3], [1.2, 7.63, 11.35], [2.67, 5.11, 11.36], [4.24, 2.55, 11.34], [-0.26, 5.09, 11.36], [1.25, 2.65, 11.38], [-0.1, 0.0, 11.3], [5.75, 1.69, 12.56], [-1.78, 9.35, 12.54], [2.79, 1.66, 12.49], [2.55, 11.93, 12.54], [4.1, 9.35, 12.61], [5.62, 6.8, 12.63], [1.41, -0.91, 12.47], [1.14, 9.37, 12.58], [2.69, 6.8, 12.63], [4.19, 4.26, 12.6], [-0.24, 6.79, 12.63], [1.26, 4.24, 12.63], [-0.15, 1.67, 12.58], [4.32, 0.79, 13.73], [4.06, 11.06, 13.79], [1.39, 0.79, 13.73], [1.12, 11.07, 13.75], [2.64, 8.5, 13.82], [4.17, 5.95, 13.82], [0.0, -1.79, 13.73], [-0.28, 8.49, 13.8], [1.24, 5.95, 13.82], [2.77, 3.37, 13.78], [5.58, 8.51, 13.82], [-0.17, 3.38, 13.81], [5.71, 3.37, 13.76], [4.29, 2.5, 15.0], [5.84, -0.1, 15.0], [1.34, 2.5, 15.0], [2.9, -0.09, 14.99], [2.63, 10.19, 15.07], [4.14, 7.64, 15.1], [-0.04, -0.07, 14.98], [-0.32, 10.2, 15.02], [1.22, 7.63, 15.11], [2.72, 5.08, 15.06], [5.57, 10.2, 15.09], [-0.21, 5.07, 15.08], [5.67, 5.06, 15.01], [2.85, 1.64, 16.18], [4.39, -0.92, 16.22], [-0.09, 1.64, 16.22], [1.46, -0.93, 16.19], [1.18, 9.36, 16.3], [2.71, 6.78, 16.35], [5.8, 1.64, 16.18], [-1.76, 9.36, 16.25], [-0.22, 6.78, 16.34], [1.3, 4.21, 16.29], [4.11, 9.35, 16.34], [5.65, 6.77, 16.31], [4.25, 4.21, 16.24], [0.62, -0.46, 9.05]]}, "notes_on_the_results": {"doubts": ["For F as an interstitial, at the interface: the host can rebuild around it into a structure that is 0.95 eV lower in r²SCAN, at the relaxations' settings. That was set aside, so its forms here are only metastable, and a route through rebuilt ones might have a lower top."]}, "run_times": ["search for forms and paths on the learned potential PET-MAD, 22 runs (127 to 175 atoms): 1 to 2,747 s each on 8 vCPUs (AMD EPYC, AMD EPYC 9755, Intel Xeon).", "search for forms and paths on the learned potential PET-MAD, 2 runs (173 to 175 atoms): 2,295 to 11,511 s each on 16 vCPUs (AMD EPYC 9755, Intel Xeon 6975P-C).", "force constants on the learned potential PET-MAD, from which DFT's optimiser starts, 12 runs (174 to 175 atoms): 58 to 311 s each on 8 vCPUs (AMD EPYC 9755).", "r²SCAN relaxations of forms, paths and saddles in our DFT code, 17 runs (174 to 175 atoms): 12 to 276 s each on one H100.", "r²SCAN single point, with a search for lower electronic states, in our DFT code, 14 runs (174 to 175 atoms): 51 to 68 s each on one H100.", "PBEsol stresses of the perfect crystal, for its lattice, in our DFT code (1 atoms): 5 s on 16 vCPUs (AMD EPYC).", "PBEsol single point, with a search for lower electronic states, in our DFT code, 7 runs (174 to 175 atoms): 30 to 51 s each on one H100.", "RPBE stresses of the perfect crystal, for its lattice, in our DFT code (1 atoms): 4 s on 16 vCPUs (AMD EPYC).", "RPBE single point, with a search for lower electronic states, in our DFT code, 7 runs (174 to 175 atoms): 26 to 35 s each on one H100.", "r²SCAN relaxations of forms, paths and saddles in our DFT code, 5 runs (128 to 129 atoms): 167 to 775 s each on 16 vCPUs (AMD EPYC).", "r²SCAN single point, with a search for lower electronic states, in our DFT code, 3 runs (128 to 129 atoms): 37 to 40 s each on one H200.", "PBEsol single point, with a search for lower electronic states, in our DFT code, 3 runs (128 to 129 atoms): 29 to 32 s each on one H200.", "RPBE single point, with a search for lower electronic states, in our DFT code, 3 runs (128 to 129 atoms): 16 to 25 s each on one H200.", "r²SCAN relaxations of forms, paths and saddles in our DFT code, in which at least one calculation stopped for want of memory, 5 runs: 123 to 433 s each on 8 vCPUs (AMD EPYC).", "r²SCAN relaxations of forms, paths and saddles in our DFT code (129 atoms): 398 s on 32 vCPUs (AMD EPYC).", "r²SCAN single point, with a search for lower electronic states, in our DFT code (128 atoms): 310 s on 16 vCPUs (AMD EPYC).", "PBEsol single point, with a search for lower electronic states, in our DFT code (128 atoms): 219 s on 16 vCPUs (AMD EPYC).", "RPBE single point, with a search for lower electronic states, in our DFT code (128 atoms): 174 s on 16 vCPUs (AMD EPYC)."]}